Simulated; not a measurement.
{"formula": "PdCuZn", "space_group": "P2_1/m", "property": "electric field gradients and quadrupole couplings", "method": {"name": "r²SCAN", "program": "our DFT code", "known_error": "In our tests on 74 crystals, 83 quadrupole couplings of various elements lay typically 10% from the measured ones, and within 25% four times in five, though small ones can be far off."}, "notes": ["The gradients are for atoms at rest. Vzz is the tensor's principal value of largest size. A coupling is the size of eQVzz/h, for the isotope's tabulated quadrupole moment Q (Stone, IAEA, INDC(NDS)-0833, 2021).", "The gradient at Pd is what is left of large parts that cancel. In our repeats of gradients over 0.3 × 10²¹ V/m² that passed our other checks, our DFT code's and VASP's sizes differed by over a quarter at 3 of 36 sites of Pd and 12 of 55 of Pt."], "caution": "Some of these results are doubtful; see the notes after them.", "values": {"sites": {"Pd": {"Vzz_1e21_V_per_m2": 1.34, "asymmetry": 0.63, "isotope": "105Pd", "quadrupole_coupling_size_MHz": 21.3, "highest_NQR_line_MHz": 6.0}, "Cu": {"Vzz_1e21_V_per_m2": -1.09, "asymmetry": 0.43, "Vzz_axis": "at 58° to its shortest bond (to Cu)", "isotope": "63Cu", "quadrupole_coupling_size_MHz": 5.82, "highest_NQR_line_MHz": 3.0}, "Zn": {"Vzz_1e21_V_per_m2": -0.67, "asymmetry": 1.0, "isotope": "67Zn", "quadrupole_coupling_size_MHz": 1.98, "highest_NQR_line_MHz": 0.525}}}, "structure": {"cell": {"a": 4.554, "b": 4.374, "c": 4.617, "beta": 120}, "sites": [["Pd", "2e", 0.1813, 0.25, 0.489], ["Cu", "2e", 0.5053, 0.25, 0.1511], ["Zn", "2e", 0.8341, 0.25, 0.8236]], "relaxed_in": "r²SCAN", "starting_structure": "a calculated one from the Alexandria database"}, "ground_state": {"method": "r²SCAN", "program": "our DFT code", "energy_above_hull_meV_per_atom": 105, "magnetic_order": "none"}, "notes_on_the_results": {"notes": ["At Cu, a coarser mesh of k-points changes the gradient by 7%.", "By Löwdin's projections, Cu's d orbitals hold 9.82 electrons, and dxy + dx²−y² − (dxz + dyz)/2 − dz² is 0.00, with z along the axis of Vzz. These counts move charge from anions to cations, so they compare only between sites with like neighbours, and to about 0.03 electron. A positive imbalance makes Vzz more positive, but uneven p orbitals, which aren't counted, often outweigh it.", "At Pd and Zn, a coarser mesh of k-points may change the gradient by up to a quarter, or by 0.04 × 10²¹ V/m² where it is small.", "Where the asymmetry is near 1, Vzz's sign and axis say little."]}, "run_times": {"this_property": ["Our DFT code, r²SCAN single point with electric field gradients, 2 runs (6 atoms): 28 s (2,304 k-points) and 33 s (5,184 k-points) on 16 vCPUs (Intel Xeon).", "Our DFT code, r²SCAN single point (6 atoms, 1,188 k-points): 57 s on 4 vCPUs (Intel Xeon).", "Together these used 20 vCPU-minutes."]}}